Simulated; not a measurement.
{"title": "Later ligand exchange, on amorphous SiO₂ with 4.1 OH per nm²: first AlBr₃ monomer binds at O–H and loses Br as HBr; and in this step the grafted group loses Br as HBr to another O–H", "sort": "later ligand exchange", "process": "Steps of this sort occur in a precursor's half-cycle of atomic layer deposition. These molecules and this surface are one of many combinations that were calculated for comparison, and need not be a working process.", "equation": "O–H* + O–AlBr₂* → (O)₂AlBr* + HBr", "notation": "A star marks what is bound to the surface. The atoms before a grafted atom count the surface's hydrogens that its ligands have taken, and it may be bonded to more.", "surface": "amorphous SiO₂ with 4.1 OH per nm², carrying the product of O–H* + AlBr₃ → O–AlBr₂* + HBr. Its Al atom is bonded to one O and one OH of the face's own", "molecules": ["AlBr₃, aluminium tribromide", "HBr, hydrogen bromide"], "series": [{"series": "on several surfaces: first AlBr₃ monomer binds at X–H and loses Br as HBr; and in this step the grafted group loses Br as HBr to another X–H", "what_changes": "the surface", "here": "amorphous SiO₂ with 4.1 OH per nm²"}, {"series": "on amorphous SiO₂ with 4.1 OH per nm²: first MBr₃ binds at O–H and loses Br as HBr; and in this step the grafted group loses Br as HBr to another O–H", "what_changes": "the central atom M", "here": "Al"}, {"series": "on amorphous SiO₂ with 4.1 OH per nm²: first AlL₃ binds at O–H and loses L as HL; and in this step the grafted group loses L as HL to another O–H", "what_changes": "the ligand L", "here": "Br"}], "method": {"slab": "The slab was cut from a glass that the learned potential PET-MAD-S 1.6 quenched from the melt, and that r²SCAN+rVV10 relaxed to zero stress. Its lower part is held, and the cut bonds there are capped with H or OH. That potential chose which silanols to condense, and annealed the top, and r²SCAN+rVV10 then chose among several forms. This is one patch of 1.5 nm² of one glass, whose sites differ from each other and from other patches'. It has strained small rings, and hollows about 5 Å deep. The first exchange was kept to silanols with another Si's within 3.2 Å, so that a second is in reach. For this record DFT relaxed all but the 34 held atoms of the slab's 103 (AlSi₂₉H₁₁O₆₀Br₂), in a periodic cell of 12.05 by 12.04 Å at 91° (1.45 nm²) that is 25 Å high.", "dft": "Plane-wave PAW DFT in our DFT code, with a cutoff of 540 eV (around which the plane waves fade out), the Γ point alone, Gaussian smearing of 0.01 eV and a dipole correction. Each gas is one molecule in a box, at the same cutoff. Structures were converged on r²SCAN+rVV10's own forces, to 0.03 eV/Å unless a doubt says otherwise, by our optimiser, in which a learned potential only chooses the next point. Each energy is then a single point with a search for lower electronic states, magnetic ones included. The values in HSE06-D3(BJ), rev-vdW-DF2, RPBE and ωB97M-V are such single points on r²SCAN+rVV10's structures, and not those methods' own minima or saddles. RPBE has no dispersion term, so can put a state that dispersion binds, as it does a large adsorbed molecule, far too high.", "search": "Paths were searched with the potential PET-MAD (PET-MAD-S 1.6, learned from r²SCAN without spin), with D3(BJ) added. From 12 choices of reacting atoms it relaxed 215 poses with the bonds half made, tried to climb from 32 of them to saddles, and drove the bonds from 20 other starts, and found 24 paths, repeats included. The choices were of these sorts: at an OH bonded to one Al and one Si, with that group's own hydrogen; at an OH bonded to one Si, with that group's own hydrogen; at an OH bonded to one Al and one Si, with the proton of a neighbour, an OH bonded to one Si. A second learned potential made 156 further searches for saddles. 8 of the lowest paths were then tried in DFT. The record gives one that runs downhill from the gas if there is one, and otherwise the lowest, preferring those without side reactions. Each saddle has a negative curvature in DFT, and was followed down on both sides. A lower path, or another reaction altogether, may exist.", "clusters": "A value “on a cluster” is the slab's in ωB97M-V, plus the named method's less ωB97M-V's on H11AlBr2O5Si3, which is cut from each structure around the reacting atoms, with H on its 8 cut bonds. A gas is its own cluster. Those runs are our DFT code's, all-electron and scalar-relativistic, with the functionals in x2c-TZVPPall with added diffuse functions, and with no counterpoise correction. CCSD(T) is on restricted Hartree–Fock orbitals, with a frozen core and frozen natural orbitals, in x2c-TZVPPall, and MP2 adds the step to x2c-QZVPPall with diffuse functions, without extrapolating. Whatever the cluster leaves out, such as most of a molecule's binding by dispersion, stays the hybrid's. As a test of the cut, the change from r²SCAN+rVV10 to ωB97M-V in the barrier differs by 0.02 eV between cluster and slab, or 2% of that value.", "zero_point_terms": "They are harmonic, from the vibrations of 10 atoms at and around the reacting bonds, with all the others held. Each is for r²SCAN+rVV10's own states, and needn't suit a method whose value is between others. ", "warnings": "The optimiser's points go through the program's interface for dynamics, which can warn of a trajectory's energy whenever the search jumps to an unrelated structure. A real change of electronic state at a given structure shows against its single point, and is then listed as a doubt."}, "known_errors": ["This sort of step missed our check against measurements. Against 4 measured apparent activation energies, of silanes with silica's OH and of water with Al–CH₃, with zero-point terms added, r²SCAN+rVV10 was off by 0.27 eV on average (31% of their mean size), and too low in 2. On the same structures the error was 0.26 eV (30%) in HSE06-D3(BJ), 0.28 eV (33%) in rev-vdW-DF2, 0.48 eV (56%) in RPBE. Of 5 differences over 0.3 eV between those cases, r²SCAN+rVV10 had the right sign in 3, and was off by 0.45 eV (55%) on average. One reference was measured in supercritical CO₂, and one is our slope through two measured rates. No barrier of a metal precursor, or on a nitride, was checked. As a rough test of energies, one molecule's ligand exchanges in r²SCAN+rVV10 released this share of a whole cycle's measured heat, which includes the film's condensation: 72% for Al₂O₃.", "In 97 random steps of this kind, searched with one potential, a second search with twice the tries found a path more than 0.1 eV lower, or one with no barrier, in 16, where barriers averaged 0.9 eV. Three slower ones hadn't ended, and neither search can find a mechanism that wasn't among its routes.", "On our structures, mostly of non-metals, VASP's single points repeated 133 of r²SCAN+rVV10's barriers to 0.008 eV on average (1% of their mean size), and 159 reaction energies to 0.012 eV (1%). A finer k-mesh moved such values by under 0.01 eV on average (under 1%), and by 0.17 eV at most.", "Energies are electronic ones, extrapolated to no smearing, with no zero-point, thermal or entropy terms and no spin–orbit coupling. They hold for this slab and coverage, and the slab's size wasn't varied for this case."], "doubts": ["Some of these results are doubtful; see the notes after them."], "reacting_bonds": {"site_and_mechanism": "at an OH bonded to one Al and one Si, with the proton of a neighbour, an OH bonded to one Si", "bonds_to_form": ["H99–Br103"], "bonds_to_break": ["O98–H99"], "pairs_that_the_search_drew_together": ["H97–O98"], "bonds_free_to_break_or_stay": ["Al101–Br103", "O96–H97"]}, "outcome": "One saddle was found on the path. The path's largest rise is from the surface before the step to the products apart.", "values": [{"quantity": "barrier", "definition": "The energy of the saddle less that of the surface before the step.", "eV": {"r²SCAN+rVV10": 1.36, "CCSD(T) on a cluster": 1.35, "HSE06-D3(BJ)": 1.4, "rev-vdW-DF2": 1.26, "RPBE": 1.24, "ωB97M-V": 1.36}, "agreement": "The slab's 4 methods with dispersion span 0.14 eV, or 10% of r²SCAN+rVV10's value.", "zero_point_term_to_add_eV": {"r²SCAN+rVV10": -0.11}}, {"quantity": "reverse barrier, with further reactions", "definition": "The energy of the saddle less that of the path's end. It isn't that of the equation as written, since other bonds have changed too (in the path's end, O92–H99 formed, and H99–Br103 parted).", "eV": {"r²SCAN+rVV10": 0.4, "CCSD(T) on a cluster": 0.28, "HSE06-D3(BJ)": 0.4, "rev-vdW-DF2": 0.34, "RPBE": 0.29, "ωB97M-V": 0.31}, "agreement": "The slab's 4 methods with dispersion span 0.09 eV, or 23% of r²SCAN+rVV10's value.", "zero_point_term_to_add_eV": {"r²SCAN+rVV10": -0.06}}, {"quantity": "largest rise", "definition": "Each method's own largest rise from one state to a later one, between the reactants and the products, among the states that it calculated. In r²SCAN+rVV10 it's from the surface before the step to the products apart.", "eV": {"r²SCAN+rVV10": 1.85, "CCSD(T) on a cluster": 1.76, "HSE06-D3(BJ)": 1.88, "rev-vdW-DF2": 1.66, "RPBE": 1.3, "ωB97M-V": 1.77}, "agreement": "The slab's 4 methods with dispersion span 0.22 eV, or 12% of r²SCAN+rVV10's value.", "zero_point_term_to_add_eV": {"r²SCAN+rVV10": -0.15}}, {"quantity": "reaction energy", "definition": "The energy of the products apart less that of the surface before the step. It's negative where the step releases energy. The surface after was relaxed from this path's end, and may not be in its lowest form.", "eV": {"r²SCAN+rVV10": 1.85, "CCSD(T) on a cluster": 1.76, "HSE06-D3(BJ)": 1.88, "rev-vdW-DF2": 1.66, "RPBE": 1.3, "ωB97M-V": 1.77}, "agreement": "The slab's 4 methods with dispersion agree on the sign, and span 0.22 eV, or 12% of r²SCAN+rVV10's value. RPBE, without dispersion, has the same sign as r²SCAN+rVV10.", "zero_point_term_to_add_eV": {"r²SCAN+rVV10": -0.15}}, {"quantity": "reaction energy to the lowest product found", "definition": "The same equation's energy, to the lowest product of a separate search over sites and conformers, which a learned potential proposed and DFT relaxed. No path to that product was calculated. This case's series take this value. Its route or site, before it relaxed: at an OH bonded to one Al and one Si, with the proton of a neighbour, an OH bonded to one Si. In it O94 is bonded to H97 and Si72; O96 is bonded to Si72 and Al101; H97 is bonded to O94; Al101 is bonded to O100, O96, O92 and Br102.", "eV": {"r²SCAN+rVV10": 1.42, "HSE06-D3(BJ)": 1.53, "rev-vdW-DF2": 1.32, "RPBE": 1.25, "ωB97M-V": 1.32}, "agreement": "The slab's 4 methods with dispersion agree on the sign, and span 0.21 eV, or 15% of r²SCAN+rVV10's value. RPBE, without dispersion, has the same sign as r²SCAN+rVV10."}, {"quantity": "reaction energy before anything leaves, with further reactions", "definition": "The energy of the path's end less that of the surface before the step. It isn't that of the equation as written, since other bonds have changed too (in the path's end, O92–H99 formed, and H99–Br103 parted).", "eV": {"r²SCAN+rVV10": 0.97, "CCSD(T) on a cluster": 1.06, "HSE06-D3(BJ)": 1.0, "rev-vdW-DF2": 0.92, "RPBE": 0.95, "ωB97M-V": 1.05}, "agreement": "The slab's 4 methods with dispersion agree on the sign, and span 0.13 eV, or 13% of r²SCAN+rVV10's value. RPBE, without dispersion, has the same sign as r²SCAN+rVV10.", "zero_point_term_to_add_eV": {"r²SCAN+rVV10": -0.05}}, {"quantity": "desorption energy of what leaves, with further reactions", "definition": "The energy of the products apart less that of the path's end. It includes the surface's relaxation afterwards, and no barrier to it was searched for. It isn't that of the equation as written, since other bonds have changed too (in the path's end, O92–H99 formed, and H99–Br103 parted).", "eV": {"r²SCAN+rVV10": 0.89, "CCSD(T) on a cluster": 0.69, "HSE06-D3(BJ)": 0.87, "rev-vdW-DF2": 0.74, "RPBE": 0.35, "ωB97M-V": 0.72}, "agreement": "The slab's 4 methods with dispersion agree on the sign, and span 0.17 eV, or 19% of r²SCAN+rVV10's value. RPBE, without dispersion, has the same sign as r²SCAN+rVV10.", "zero_point_term_to_add_eV": {"r²SCAN+rVV10": -0.1}}], "rate_constants": {"about": "log₁₀ of rates in s⁻¹ over one saddle at one site, by harmonic transition-state theory. Each takes its method's energies, and r²SCAN+rVV10's quantum vibrations of the atoms that the zero-point terms cover, with those under 50 cm⁻¹ raised to that. The spread is that of the methods with dispersion. It isn't the whole error, since tunnelling, other paths, anharmonic motion and the other atoms' entropy are left out. None is given where a barrier is too low for the theory, or from a molecule that the method binds by under 3kT. They haven't been checked against measurements, and aren't rates of growth or etching.", "tables": [{"of": "From the surface before the step over the saddle. The products lie above this saddle, so the whole step can be far slower.", "rates": [{"celsius": 100, "log10_per_second": {"r²SCAN+rVV10": -3.9, "CCSD(T) on a cluster": -3.6, "HSE06-D3(BJ)": -4.4, "rev-vdW-DF2": -2.5, "RPBE": -2.2, "ωB97M-V": -3.8}, "spread_in_decades": 1.9}, {"celsius": 200, "log10_per_second": {"r²SCAN+rVV10": -0.2, "CCSD(T) on a cluster": 0.0, "HSE06-D3(BJ)": -0.6, "rev-vdW-DF2": 0.9, "RPBE": 1.2, "ωB97M-V": -0.1}, "spread_in_decades": 1.5}, {"celsius": 300, "log10_per_second": {"r²SCAN+rVV10": 2.2, "CCSD(T) on a cluster": 2.4, "HSE06-D3(BJ)": 1.9, "rev-vdW-DF2": 3.1, "RPBE": 3.3, "ωB97M-V": 2.3}, "spread_in_decades": 1.2}, {"celsius": 400, "log10_per_second": {"r²SCAN+rVV10": 3.9, "CCSD(T) on a cluster": 4.0, "HSE06-D3(BJ)": 3.6, "rev-vdW-DF2": 4.7, "RPBE": 4.9, "ωB97M-V": 3.9}, "spread_in_decades": 1.1}]}]}, "states": {"about": "All of these are r²SCAN+rVV10's, unless a key names another method. An atom's number is its place in the cell, and a bonded neighbour is any atom within about 1.3 times the sum of the covalent radii, which at a saddle can be a mere contact. Energies count from the surface before the step, with any arriving gas far away. An imaginary wavenumber is from DFT's curvature along a direction that the optimiser's model gave, so its size is a lower limit. Stiff vibrations are the harmonic ones above 1300 cm⁻¹, of the atoms around the reacting bonds alone. A slab's gap and edges are those of the whole thin slab at its k-points, surface states and underside included, so they aren't the material's own. Where a molecule has no bound empty level, its LUMO is a state of its box. The dipole is the whole cell's, and is positive where its positive end is on top.", "in_order": [{"state": "the surface before the step", "is": "a minimum", "energy_eV": 0.0, "lengths_Å": {"H99–Br103": 2.43, "O98–H99": 0.97, "H97–O98": 1.57, "Al101–Br103": 2.31, "O96–H97": 1.01}, "stiff_vibrations_per_cm": [2895, 3628], "bonded_neighbours_Å": {"O96": "H97 1.01, Si72 1.68, Al101 1.90", "H97": "O96 1.01", "O98": "H99 0.97, Si74 1.64", "H99": "O98 0.97", "Al101": "O100 1.72, O96 1.90, Br102 2.25, Br103 2.31", "Br103": "Al101 2.31"}, "bader_charges_e": {"O96": -1.58, "H97": 0.68, "O98": -1.44, "H99": 0.62, "Al101": 2.49, "Br103": -0.78}, "gap_eV": {"r²SCAN+rVV10": 5.18, "HSE06-D3(BJ)": 5.94}, "band_edges_from_the_vacuum_eV": {"r²SCAN+rVV10": {"highest_filled": -7.58, "lowest_empty": -2.4}, "HSE06-D3(BJ)": {"highest_filled": -8.14, "lowest_empty": -2.19}}, "dipole_e_Å": -0.91}, {"state": "the path's start", "is": "a minimum", "energy_eV": 0.0, "lengths_Å": {"H99–Br103": 2.42, "O98–H99": 0.97, "H97–O98": 1.57, "Al101–Br103": 2.3, "O96–H97": 1.01}}, {"state": "the saddle", "is": "a saddle", "energy_eV": 1.36, "lengths_Å": {"H99–Br103": 1.44, "O98–H99": 2.36, "H97–O98": 0.98, "Al101–Br103": 2.51, "O96–H97": 1.69}, "angles_deg": {"O98–H99–Br103": 114, "Al101–Br103–H99": 99}, "imaginary_wavenumber_per_cm": 346, "stiff_vibrations_per_cm": [2486, 3358], "bonded_neighbours_Å": {"O96": "Si72 1.63, Al101 1.74", "H97": "O98 0.98", "O98": "H97 0.98, Si74 1.60", "H99": "Br103 1.44", "Al101": "O100 1.72, O96 1.74, Br102 2.25, Br103 2.51", "Br103": "H99 1.44, Al101 2.51"}, "bader_charges_e": {"O96": -1.67, "H97": 0.66, "O98": -1.5, "H99": 0.24, "Al101": 2.5, "Br103": -0.21}, "gap_eV": {"r²SCAN+rVV10": 5.43, "HSE06-D3(BJ)": 6.25}, "dipole_e_Å": -0.54}, {"state": "the path's end", "is": "a minimum", "energy_eV": 0.97, "lengths_Å": {"H99–Br103": 1.84, "O98–H99": 3.85, "H97–O98": 0.98, "Al101–Br103": 2.38, "O96–H97": 1.67}, "stiff_vibrations_per_cm": [1728, 3343], "bonded_neighbours_Å": {"O96": "Si72 1.62, Al101 1.77", "H97": "O98 0.98", "O98": "H97 0.98, Si74 1.58", "H99": "O92 1.10, Br103 1.84", "Al101": "O100 1.73, O96 1.77, Br102 2.26, Br103 2.38", "Br103": "H99 1.84, Al101 2.38"}, "bader_charges_e": {"O96": -1.67, "H97": 0.66, "O98": -1.49, "H99": 0.58, "Al101": 2.5, "Br103": -0.68}, "gap_eV": {"r²SCAN+rVV10": 4.53, "HSE06-D3(BJ)": 5.25}, "dipole_e_Å": -1.16, "other_bonds_since_the_reactants": "O92–H99 formed"}, {"state": "the surface after the step", "is": "a minimum", "lengths_Å": {"H97–O98": 0.97, "O96–H97": 1.81}, "stiff_vibrations_per_cm": [3600], "bonded_neighbours_Å": {"O96": "Si72 1.62, Al101 1.71", "H97": "O98 0.97", "O98": "H97 0.97, Si74 1.61", "Al101": "O100 1.70, O96 1.71, Br102 2.20"}, "bader_charges_e": {"O96": -1.68, "H97": 0.65, "O98": -1.48, "Al101": 2.5}, "gap_eV": {"r²SCAN+rVV10": 5.68, "HSE06-D3(BJ)": 6.49}, "band_edges_from_the_vacuum_eV": {"r²SCAN+rVV10": {"highest_filled": -8.04, "lowest_empty": -2.36}, "HSE06-D3(BJ)": {"highest_filled": -8.64, "lowest_empty": -2.15}}, "dipole_e_Å": -0.64}, {"state": "the leaving gas", "is": "a molecule of HBr", "lengths_Å": {"H99–Br103": 1.42}, "stiff_vibrations_per_cm": [2637], "bonded_neighbours_Å": {"H99": "Br103 1.42", "Br103": "H99 1.42"}, "bader_charges_e": {"H99": 0.13, "Br103": -0.13}, "homo_lumo_gap_eV": {"r²SCAN+rVV10": 6.8, "HSE06-D3(BJ)": 7.32}}]}, "structures": {"about": "Positions in Å of the reacting groups and the atoms that hold them, with the vacuum along +z. The slab is periodic in its plane, so two bonded atoms may be printed a cell apart. The minima and saddles are r²SCAN+rVV10's.", "the path's start": "Si72 8.26 6.53 14.71; Si74 7.40 1.87 14.80; O92 11.29 0.75 15.77; O96 8.45 5.18 15.70; H97 7.83 4.38 15.72; O98 7.27 2.95 16.02; H99 7.70 2.71 16.85; O100 11.18 5.39 15.90; Al101 9.86 5.11 16.96; Br102 9.42 6.73 18.47; Br103 9.87 3.00 17.90", "the saddle": "Si72 8.23 6.52 14.75; Si74 7.39 1.90 14.83; O92 11.10 0.86 15.86; O96 8.38 5.25 15.76; H97 7.53 3.80 15.95; O98 7.36 2.85 16.11; H99 9.46 2.22 17.00; O100 11.15 5.46 15.96; Al101 9.71 5.29 16.89; Br102 9.51 6.54 18.74; Br103 9.92 3.08 18.06", "the path's end": "Si72 8.27 6.38 14.75; Si74 7.29 1.93 14.87; O92 11.06 0.90 15.84; O96 8.49 5.06 15.65; H97 7.47 3.79 16.01; O98 7.11 2.88 16.12; H99 10.74 1.68 16.55; O100 11.22 5.37 15.86; Al101 9.82 5.01 16.82; Br102 9.46 6.40 18.57; Br103 10.12 2.86 17.81"}, "notes_on_the_results": {"doubts": ["By the path's end, O92–H99 formed, and H99–Br103 parted too. The equation doesn't show that, and the energies include it."]}, "run_times": ["search for the lowest product with the learned potential PET-MAD and D3(BJ), 2 runs (103 to 105 atoms): 343 to 797 s each on 16 vCPUs (AMD EPYC, Intel Xeon).", "first guesses at the step's saddles with the learned potential PET-MAD and D3(BJ), 2 runs (103 to 105 atoms): 516 to 629 s each on 16 vCPUs (AMD EPYC).", "relaxations with a learned potential, and not DFT, 2 runs (101 to 103 atoms): 26 to 54 s each on one shared H100.", "checks of the proposed structures with the learned potential PET-MAD and D3(BJ), 3 runs (103 to 105 atoms): 40 to 201 s each on 8 vCPUs (AMD EPYC).", "r²SCAN+rVV10 relaxation in our DFT code, with the learned potential PET-MAD choosing the steps, 11 runs (101 to 103 atoms): 42 to 94 s each on 16 vCPUs (AMD EPYC, Intel Xeon).", "r²SCAN+rVV10 single point in our DFT code, with a search for lower electronic states, 16 runs (101 to 103 atoms): 40 to 217 s each on 16 vCPUs (AMD EPYC, Intel Xeon, Intel Xeon 6975P-C).", "r²SCAN+rVV10 relaxation of a molecule in our DFT code, with the learned potential PET-MAD choosing the steps, 2 runs (2 to 4 atoms): 23 to 38 s each on 8 vCPUs (AMD EPYC, Intel Xeon).", "r²SCAN+rVV10 single point of a molecule in our DFT code, with a search for lower electronic states, 2 runs (2 to 4 atoms): 36 to 52 s each on 8 vCPUs (AMD EPYC, Intel Xeon).", "search for the step's paths with the learned potential PET-MAD and D3(BJ) (103 atoms): 3,285 s on 16 vCPUs (AMD EPYC).", "searches for saddles and their ends with a learned potential, and not DFT, 3 runs (103 atoms): 21 to 237 s each on one shared H100.", "turning groups about their bonds, with no energies: 3 s on 4 vCPUs (AMD EPYC).", "r²SCAN+rVV10 search for saddles and their ends in our DFT code, with the learned potential PET-MAD choosing the steps (103 atoms): 1,929 s on 16 vCPUs (Intel Xeon).", "rev-vdW-DF2 single point in our DFT code, with a search for lower electronic states, 2 runs (101 to 103 atoms): 57 to 95 s each on 16 vCPUs (Intel Xeon).", "RPBE single point in our DFT code, with a search for lower electronic states, 2 runs (101 to 103 atoms): 23 to 29 s each on 16 vCPUs (AMD EPYC, Intel Xeon).", "HSE06-D3(BJ) single point in our DFT code, with a search for lower electronic states, 2 runs (101 to 103 atoms): 13 to 20 s each on one H100.", "ωB97M-V single point in our DFT code, with a search for lower electronic states, 2 runs (101 to 103 atoms): 23 s each on one H100.", "rev-vdW-DF2 single point of a molecule in our DFT code, with a search for lower electronic states (2 atoms): 15 s on 8 vCPUs (AMD EPYC).", "RPBE single point of a molecule in our DFT code, with a search for lower electronic states (2 atoms): 8 s on 8 vCPUs (AMD EPYC).", "HSE06-D3(BJ) single point of a molecule in our DFT code, with a search for lower electronic states (2 atoms): 66 s on 8 vCPUs (Intel Xeon).", "ωB97M-V single point of a molecule in our DFT code, with a search for lower electronic states (2 atoms): 37 s on 8 vCPUs (AMD EPYC).", "rev-vdW-DF2 single points on 3 structures in our DFT code, with a search for lower electronic states (103 atoms): 105 s on 16 vCPUs (Intel Xeon).", "RPBE single points on 3 structures in our DFT code, with a search for lower electronic states (103 atoms): 59 s on 16 vCPUs (AMD EPYC).", "HSE06-D3(BJ) single points on 3 structures in our DFT code, with a search for lower electronic states (103 atoms): 51 s on one H100.", "ωB97M-V single points on 3 structures in our DFT code, with a search for lower electronic states (103 atoms): 69 s on one H100.", "r²SCAN+rVV10 force constants by finite differences in our DFT code, 4 runs (101 to 103 atoms): 413 to 1,050 s each on 16 vCPUs (AMD EPYC, Intel Xeon).", "r²SCAN+rVV10 force constants by finite differences in our DFT code (2 atoms): 105 s on 8 vCPUs (Intel Xeon).", "single points of a molecule or a capped cluster in HSE06-D3(BJ), ωB97M-V, r²SCAN+rVV10, in a triple-zeta basis, in our DFT code, 5 runs (2 to 22 atoms): 5 to 73 s each on 8 vCPUs (AMD EPYC, AMD EPYC 9755).", "CCSD(T) of a molecule or a capped cluster in a triple-zeta basis, with MP2 in a quadruple-zeta one, in our DFT code, 4 runs (20 to 22 atoms): 63 to 109 s each on 32 vCPUs (AMD EPYC, Intel Xeon).", "CCSD(T) of a molecule or a capped cluster in a triple-zeta basis, with MP2 in a quadruple-zeta one, in our DFT code (2 atoms): 7 s on 8 vCPUs (AMD EPYC)."]}